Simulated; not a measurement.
{"formula": "InNbO4", "space_group": "Cmcm", "property": "refractive index and optical absorption", "method": {"name": "r²SCAN by independent particles, moved to HSE06's gap, without excitons, local fields, phonons or spin–orbit coupling", "program": "dft", "known_error": "In our tests on 54 crystals with direct gaps over 1.2 eV, it missed the refractive index measured below the gap by 3% on average, while Abbe numbers were about a quarter too high, and absorption near the edge was often only half the measured."}, "notes": ["The onsets share the error of HSE06's gap. In our tests on 35 oxides of early transition metals to which it gave over 4 eV, HSE06's gap was always wider than the measured one, mostly an edge of absorption, by 1.0 eV on average.", "The remaining notes are on the crystal's structure and ground state.", "In a wide-gap oxide of Ti, V, Nb, Ta, Mo or W, the gap in r²SCAN is typically 0 to 15% below the measured edge of absorption, by our tests."], "caution": "The crystal's structure or ground state is in some doubt; see the notes after the results.", "structure": {"cell": {"a": 6.006, "b": 8.875, "c": 6.652}, "sites": [["In", "4a", 0, 0, 0], ["Nb", "4c", 0, 0.3565, 0.25], ["O", "8f", 0, 0.2372, 0.0313], ["O", "8g", 0.2374, 0.978, 0.25]], "relaxed_in": "r²SCAN", "starting_structure": "a calculated one from the Alexandria database"}, "values": {"refractive_index_at_long_wavelengths": 1.92, "electronic_permittivity": 3.68, "refractive_index_at_589_nm": 1.95, "refractive_index_at_589_nm_by_polarisation": {"along a": 1.9, "along b": 1.96, "along c": 1.99}, "birefringence_at_long_wavelengths": 0.084, "birefringence_at_589_nm": 0.088, "abbe_number": 38, "onset_of_direct_absorption_at_1_per_μm_eV": 5.61, "onset_above_band_gap_eV": 0.7, "onset_of_direct_absorption_at_10_per_μm_eV": 6.31, "direct_absorption_at_589_nm_per_μm": 0, "efficiency_of_an_ideal_solar_cell_0.5_μm_thick_by_direct_absorption_percent": 0.0}, "ground_state": {"method": "r²SCAN", "program": "dft", "energy_above_hull_meV_per_atom": 137, "magnetic_order": "none"}, "notes_on_the_results": {"notes": ["Every transition is moved up by 1.04 eV, which makes the least direct gap 5.28 eV, as in HSE06. The band gap in HSE06 is 4.91 eV, and without phonons nothing is absorbed between the two.", "The transition across r²SCAN's least direct gap, at Γ, is forbidden or nearly so: its Kane energy 2|p|²/m is under 0.01 eV. The first transition at that point whose mean Kane energy is 1 eV or more lies 1.31 eV higher.", "Direct absorption that is under 1 per μm, but can still matter in a thick piece, begins at the least direct gap of 5.28 eV.", "Some polarisation reaches 1 per μm at 5.56 eV, and at 5.65 eV all of them do, a spread of 0.09 eV. By axis, it is first reached at 5.56 eV along a, 5.58 eV along b and 5.65 eV along c.", "Up to 12 eV, the mean ε₂, smoothed by 0.1 eV, has peaks of 5.6 at 7.1 eV and 7.2 at 9.5 eV.", "The remaining notes are on the crystal's structure and ground state.", "The crystal lies 137 meV per atom above another structure of this formula, a measured one (COD 1524100) in space group P2/c."]}, "run_times": {"this_property": ["HSE06 single point with band energies (12 atoms, 45 k-points, bands at 4 k-points): 12 s on 16 vCPUs (AMD EPYC).", "r²SCAN single point with independent-particle optics (12 atoms, 128 k-points, 64-point k-mesh for the optics, 98 bands, k·p interpolation between the k-points): 55 s on 4 vCPUs (AMD EPYC).", "r²SCAN single point with independent-particle optics (12 atoms, 128 k-points, 1 k-point for the optics, 32 empty bands): 16 s on 4 vCPUs (AMD EPYC).", "Together these used 7.9 vCPU-minutes."]}}